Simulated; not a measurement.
{"formula": "La2NiSnO6", "space_group": "P2_1/c", "property": "altermagnetism and spin splitting", "method": {"name": "r²SCAN+U (U = 2.4 eV on Ni)", "program": "dft", "known_error": "Its classing of a given order agreed with a second analysis for all 137 antiferromagnets in our tests, so it is as sure as the calculated order and structure."}, "notes": ["The values leave out spin–orbit coupling.", "The remaining notes are on the crystal's structure and ground state.", "In our tests on oxides of divalent Mn or Ni, the gap in r²SCAN with a U was mostly too narrow, by up to 1.8 eV.", "r²SCAN+U can choose the wrong magnetic order, or give one to a crystal that really has none."], "caution": "Some of these results are doubtful; see the notes after them.", "values": {"is_altermagnet": false, "largest_spin_moment_within_a_sphere_μB": 1.71, "best_other_order_less_best_altermagnet_meV_per_magnetic_atom": -0.4}, "structure": {"cell": {"a": 5.632, "b": 5.738, "c": 9.773, "beta": 124.9}, "sites": [["La", "4e", 0.238, 0.0449, 0.7493], ["Ni", "2a", 0, 0, 0], ["Sn", "2d", 0.5, 0, 0.5], ["O", "4e", 0.1593, 0.2043, 0.4516], ["O", "4e", 0.2471, 0.7087, 0.4502], ["O", "4e", 0.3439, 0.0269, 0.2516]], "relaxed_in": "r²SCAN+U (U = 2.4 eV on Ni)", "starting_structure": "a calculated one from the Alexandria database"}, "ground_state": {"method": "r²SCAN+U", "program": "dft", "energy_above_hull_meV_per_atom": 4, "magnetic_order": "antiferromagnetic"}, "notes_on_the_results": {"notes": ["In the calculated order, spins are opposed in all of the Ni–Ni pairs at 5.63 Å and in half at 5.67 Å. The real crystal's pattern can be another.", "It isn't an altermagnet, since a translation takes one spin's atoms to the other's, which makes the two spins' bands the same at every k-point. Of the orders that were searched, the best altermagnet lies within 0.5 meV per Ni of it, which is too close to rank. That compares the best order of each sort on the structure and k-points of the search's rougher runs, and so leaves out what each gains by relaxing. The two oppose about the same shares of the near pairs of spins, so a list of orders by those shares may show them as one."]}}